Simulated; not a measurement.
{"formula": "LaPt2P2", "space_group": "P4/nmm", "property": "orbital make-up of the electronic states", "method": {"name": "r²SCAN, with Löwdin's projections of the states", "program": "our DFT code", "known_error": "In our tests on 61 crystals, our DFT code and VASP agreed within 0.05 eV on a centre and 1 point on a share nine times in ten, but another choice of orbitals often changes a share by 10 to 60% of itself, and typically moves a centre by 0.1 eV, or by 0.3 for an early metal's d and 0.7 for a metal's p."}, "notes": ["Our DFT code projects the states on free atoms' orbitals, made orthogonal by Löwdin's method, and our own script averages over energy, so counts and shares are approximate.", "A shell's centre is the mean energy of the middle 80% of its filled states, over all its element's atoms, and its marks are the means around their 10% and 90% points. Its count includes its share of the bonds, so a formally empty shell has one too.", "Energies are from the Fermi level, and states are counted down to −12 eV, or −17 for La 5d and P 3p. A shell may have gaps between its marks, so its centre is a mean and needn't be a level. Weight in a distant band can pull a mark far out, and the centre too.", "Densities of states are of both spins, and are converged to about 5%, except beside narrow peaks and in dips. Those at the Fermi level are averaged over about 0.1 eV, so beside a steep edge they take in its tail.", "The rest of the states lies in shells that aren't named, such as most elements' outer s, or in no orbital, as between the atoms. Most metals' empty p shells aren't projected on, so their neighbours' counts and shares take in part of that weight.", "The d shell of La is wide enough to take in part of the neighbours' states, so its weight in the filled states and at the Fermi level can be too high.", "The f shell of La is empty in the free atom, so its count is mixed in from other states, and its weight in the filled states and at the Fermi level depends much on the projection.", "These states are calculated without spin–orbit coupling, which would split Pt 5d."], "caution": "The crystal's structure or ground state is in some doubt; see the notes after the results.", "values": {"filled_shells": {"La 5d": {"electrons_per_atom": 2.2, "centre_eV": -3.44, "lower_mark_eV": null, "upper_mark_eV": -0.6}, "La 4f": {"electrons_per_atom": 0.2, "centre_eV": -2.3, "lower_mark_eV": -5.9, "upper_mark_eV": -0.3}, "Pt 5d": {"electrons_per_atom": 8.8, "centre_eV": -4.25, "lower_mark_eV": -6.6, "upper_mark_eV": -1.7}, "P 3p": {"electrons_per_atom": 3.5, "centre_eV": -4.8, "lower_mark_eV": -7.4, "upper_mark_eV": -1.1}}, "states_at_the_fermi_level_per_eV_per_atom": 0.27, "mean_states_per_eV_per_atom_in_ranges_from_the_fermi_level": {"−1.5 to 0 eV": 0.48, "−0.3 to 0 eV": 0.31, "0 to 0.3 eV": 0.28, "0 to 1.5 eV": 0.35}, "shares_at_the_fermi_level_percent": {"Pt 5d": 35, "P 3p": 33, "La 5d": 16, "La 4f": 5, "the rest": 11}, "states_at_the_fermi_level_per_eV_per_atom_of_its_element": {"La 5d": 0.21, "La 4f": 0.063, "Pt 5d": 0.23, "P 3p": 0.22}}, "structure": {"origin_choice": 2, "cell": {"a": 4.361, "c": 9.485}, "sites": [["La", "2c", 0.25, 0.25, 0.2527], ["Pt", "2a", 0.75, 0.25, 0], ["Pt", "2c", 0.25, 0.25, 0.6115], ["P", "2b", 0.75, 0.25, 0.5], ["P", "2c", 0.25, 0.25, 0.8684]], "relaxed_in": "r²SCAN", "starting_structure": "a calculated one from the Alexandria database"}, "ground_state": {"method": "r²SCAN", "program": "our DFT code", "energy_above_hull_meV_per_atom": 95, "magnetic_order": "none"}, "notes_on_the_results": {"notes": ["Part of La 5d lies far down, among the s bands, which pull its lower mark down to −9.8 eV, so that isn't given as a value.", "Within 1.5 eV of the Fermi level the density of states, per eV and atom and averaged over about 0.1 eV, is highest (0.73) at −0.85 eV. It stays above half of that from −1.18 to −0.28 eV. Within 1.5 eV of the Fermi level it is lowest (0.26) at +0.05 eV.", "The remaining notes are on the crystal's structure and ground state.", "Another structure of this formula, one built by analogy with a form of PrPt₂P₂, in space group I4/mmm, lies 11 meV per atom below the crystal."]}, "run_times": {"this_property": ["Our DFT code, r²SCAN single point with density of states (10 atoms, 256 k-points, 1,575-point k-mesh for the density of states): 16 s on 16 vCPUs (Intel Xeon)."]}}